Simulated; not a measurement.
{"material": "ZrO2 with Sc on 9.38% of the cation sites and V on 9.38% of the cation sites, stress-free", "wanted": "its permittivity, stiffness and piezoelectric constants", "series": ["Fluorite oxides with 3 Sc on cation sites and 3 V on cation sites, in a cell of 32 formula units, stress-free: the host changes", "ZrO2 with 3 X on cation sites and 3 V on cation sites, in a cell of 32 formula units, stress-free: the element X changes", "ZrO2 with n Sc on cation sites and n V on cation sites, in a cell of 32 formula units, stress-free: the number n changes"], "method": "Plane-wave PAW DFT in our DFT code, at 0 K, in a neutral periodic cell of 32 formula units, Zr26Sc3V3O64, with a smooth cutoff centred at 570 eV (510 in HSE06). Structures were searched with the learned potential PET-MAD, and relaxed on the forces of r²SCAN+rVV10. The cations are in one fixed quasi-random arrangement. The search for the tetragonal phase leans against forms in which Hf and Zr lose their eighth bond, so such a form can lie lower. The cell's edges are relaxed and its angles held, but for the monoclinic one. Values in r²SCAN, PBEsol, LDA and HSE06 are each relaxed again in that functional, on its own lattice. Gaps are between the last filled and the first empty level on four k-points that include Γ, after a search for lower electronic states. Optical permittivities and Born charges are by perturbation theory, on k-points that our DFT code refines. The ions' harmonic response, the stiffness and the Berry phases are by finite differences on the k-point (¼, ¼, ¼), and in HSE06 on those four points.", "definitions": "Permittivities are relative and at fixed strain, stiffnesses are at fixed field, and piezoelectric constants are the proper ones. All are those of one domain, with no part from moving walls, hopping defects or a change of phase. Axes 1, 2 and 3 are x, y and z, which lie along or near each cell's a, b and c. In the polar phase a is the long axis, and c points along the polarisation as counted from the fluorite structure. The tetragonal phase has a cell like the fluorite's, and its fourfold axis is that of its largest shift, which is usually a. d33f is along c, with the plane across it clamped. A mean is a third of the trace. The effective polar frequency is that at which one vibration with all the Born charges' strength would give the ions' part of the permittivity. The shifts are means along axis 3, for a field or a strain along it, and linearity is tested only there. Coordinations are Hoppe's effective ones.", "known_errors": ["Mean errors of r²SCAN+rVV10 against measurements at room temperature, with marks that were set beforehand: monoclinic and polar fluorites' static permittivity, 17% on 4 values (mark 25%); bulk yttria-stabilised zirconia's static permittivity, 21% on 4 values (mark 20%) and 44% on 1 change with doping, which misses; doped tetragonal and cubic films' static permittivity, 41% on 6 values (mark 25%), which misses; yttria-stabilised zirconia's optical permittivity, 9% on 1 value (mark 10%).", "For HfO2 and its alloys alone, the sizes were off by these amounts: static permittivity −31 to +145% (8 values).", "For ZrO2 and its alloys alone, the sizes were off by these amounts: static permittivity −11 to +27% (6 values); optical permittivity +9% (1 value).", "Laboratories differ by up to about half on these permittivities. Stiffnesses, piezoelectric constants, strained films and uncompensated vacancies weren't checked against measurements.", "Against denser k-meshes, in one or two doped cells, the semilocal permittivities, stiffnesses and e33 moved by 0.2% at most, and the shears' e by under 2%, but the one k-point splits tetragonal HfO2's two equal principal values by up to 6%.", "In 16 polar cells VASP, along our DFT code's patterns of shifts, differed on average by 2.9% in the ions' part of ε33, 3.7% in e33 and 0.6% in C33.", "In 3 doped hafnias, the standard deviation between two or three quasi-random arrangements was 0 to 2% in the monoclinic phase's mean static permittivity, 1 to 5% in the polar one's, 18 to 39% in the tetragonal one's and 7 to 43% in e33.", "In 5 doped zirconias, the standard deviation between two or three quasi-random arrangements was 0 to 1% in the monoclinic phase's mean static permittivity, 1 to 10% in the polar one's, 2 to 7% in the tetragonal one's and 3 to 32% in e33."], "doubts": ["Some of these results are doubtful; see the notes after them."], "phases": {"polar orthorhombic (Pca2₁)": {"mean_static_permittivity": {"r²SCAN+rVV10": 33.3, "r²SCAN": 32.4, "PBEsol": 32.8, "LDA": 32.8, "HSE06": 30.8}, "static_permittivity_11_22_33": {"r²SCAN+rVV10": [29.8, 33.0, 37.0], "r²SCAN": [27.1, 34.7, 35.3], "PBEsol": [27.1, 36.7, 34.7], "LDA": [27.4, 32.4, 38.5], "HSE06": [25.5, 33.0, 34.1]}, "mean_optical_permittivity": {"r²SCAN+rVV10": 5.28, "r²SCAN": 5.23, "PBEsol": 5.78, "LDA": 5.84, "HSE06": 4.77}, "e33_C_per_m2": {"r²SCAN+rVV10": -0.89, "r²SCAN": -0.63, "PBEsol": -1.02, "LDA": -3.17, "HSE06": -0.57}, "e31_C_per_m2": {"r²SCAN+rVV10": -1.08, "r²SCAN": -0.95, "PBEsol": -1.0, "LDA": -3.17, "HSE06": -1.05}, "e32_C_per_m2": {"r²SCAN+rVV10": -1.14, "r²SCAN": -0.91, "PBEsol": -1.13, "LDA": -2.53, "HSE06": -0.98}, "e15_C_per_m2": {"r²SCAN+rVV10": -0.06, "r²SCAN": -0.43, "PBEsol": -0.41, "LDA": -0.3, "HSE06": -0.64}, "e24_C_per_m2": {"r²SCAN+rVV10": 0.59, "r²SCAN": 0.45, "PBEsol": 0.55, "LDA": 0.66, "HSE06": 0.24}, "d33_pm_per_V": {"r²SCAN+rVV10": -0.8, "r²SCAN": -1.2, "PBEsol": -2.0, "LDA": -13.8, "HSE06": -0.8}, "d31_pm_per_V": {"r²SCAN+rVV10": -2.2, "r²SCAN": -3.2, "PBEsol": -2.5, "LDA": -22.7, "HSE06": -3.5}, "d32_pm_per_V": {"r²SCAN+rVV10": -1.8, "r²SCAN": -1.8, "PBEsol": -2.1, "LDA": -2.8, "HSE06": -1.7}, "d15_pm_per_V": {"r²SCAN+rVV10": 7.6, "r²SCAN": -12.5, "PBEsol": -11.7, "LDA": -17.9, "HSE06": -26.2}, "d24_pm_per_V": {"r²SCAN+rVV10": 5.0, "r²SCAN": -0.5, "PBEsol": 3.8, "LDA": 2.7, "HSE06": -6.2}, "d33f_pm_per_V": {"r²SCAN+rVV10": -2.55, "r²SCAN": -2.02, "PBEsol": -3.13, "LDA": -12.63, "HSE06": -1.78}, "C11_C22_C33_GPa": {"r²SCAN+rVV10": [296, 347, 352], "r²SCAN": [272, 337, 351], "PBEsol": [275, 324, 336], "LDA": [234, 331, 292], "HSE06": [271, 347, 363]}, "C23_C13_C12_GPa": {"r²SCAN+rVV10": [122, 83, 110], "r²SCAN": [118, 74, 97], "PBEsol": [115, 79, 99], "LDA": [87, 25, 80], "HSE06": [122, 74, 98]}, "C44_C55_C66_GPa": {"r²SCAN+rVV10": [69, 44, 45], "r²SCAN": [69, 36, 42], "PBEsol": [67, 38, 62], "LDA": [67, 44, 81], "HSE06": [70, 34, 46]}, "Hill_bulk_and_shear_moduli_GPa": {"r²SCAN+rVV10": [176, 67], "r²SCAN": [164, 63], "PBEsol": [165, 69], "LDA": [117, 73], "HSE06": [171, 65]}, "gap_eV": {"r²SCAN+rVV10": 2.02, "r²SCAN": 2.08, "PBEsol": 1.81, "LDA": 1.74, "HSE06": 3.47}, "lattice_constants_A": {"r²SCAN+rVV10": [5.29, 5.023, 5.069], "r²SCAN": [5.313, 5.036, 5.084], "PBEsol": [5.277, 5.014, 5.058], "LDA": [5.218, 4.976, 5.014], "HSE06": [5.305, 5.023, 5.072]}, "what_explains_them_in_r²SCAN+rVV10": {"volume_per_cation_site_A3": 33.68, "density_g_per_cm3": 5.676, "by_element": {"Sc": {"coordination": 6.2, "bond_A": 2.138, "bader_charge_e": 2.13, "mean_born_charge_e": 4.09, "shift_against_O_pm_per_MV_per_cm": 1.02, "shift_against_O_pm_per_percent_of_strain": -1.93}, "Zr": {"coordination": 6.5, "bond_A": 2.133, "bader_charge_e": 2.69, "mean_born_charge_e": 5.42, "shift_against_O_pm_per_MV_per_cm": 1.81, "shift_against_O_pm_per_percent_of_strain": -0.88}, "V": {"coordination": 4.3, "bond_A": 1.811, "bader_charge_e": 2.35, "mean_born_charge_e": 5.57, "shift_against_O_pm_per_MV_per_cm": 2.29, "shift_against_O_pm_per_percent_of_strain": 0.38}, "O": {"coordination": 3.1, "bond_A": 2.083, "bader_charge_e": -1.3, "mean_born_charge_e": -2.65}}, "largest_shear_stress_that_the_held_shape_leaves_GPa": 1.7, "anions'_mean_polar_shift_A": 0.233, "effective_polar_frequency_per_cm": 265, "ions'_part_of_the_permittivity_33": {"linear": 31.7, "between fields of ±1 MV/cm": 44.0}, "with_the_ions_clamped": {"e33_C_per_m2": 0.58, "C33_GPa": 428}, "ions'_part_of_e33_C_per_m2": {"linear": -1.47, "between strains of ±0.5%": -1.48}}}, "tetragonal (P4₂/nmc)": {"mean_static_permittivity": {"r²SCAN+rVV10": 41.2, "r²SCAN": 44.6, "PBEsol": 51.8, "LDA": 38.9, "HSE06": 40.6}, "static_permittivity's_principal_values": {"r²SCAN+rVV10": [21.1, 47.2, 55.2], "r²SCAN": [21.5, 50.3, 62.0], "PBEsol": [22.8, 49.0, 83.5], "LDA": [22.4, 43.9, 50.4], "HSE06": [22.1, 44.4, 55.4]}, "mean_optical_permittivity": {"r²SCAN+rVV10": 5.21, "r²SCAN": 5.17, "PBEsol": 5.71, "LDA": 5.75, "HSE06": 4.77}, "gap_eV": {"r²SCAN+rVV10": 2.55, "r²SCAN": 2.58, "PBEsol": 2.26, "LDA": 2.19, "HSE06": 3.95}, "lattice_constants_A": {"r²SCAN+rVV10": [5.09, 5.204, 5.05], "r²SCAN": [5.104, 5.23, 5.059], "PBEsol": [5.082, 5.184, 5.039], "LDA": [5.038, 5.115, 5.003], "HSE06": [5.096, 5.212, 5.043]}, "share_of_Hf_and_Zr_with_eight_bonds_of_those_that_vacancies_allow": {"r²SCAN+rVV10": 0.88, "r²SCAN": 0.85, "PBEsol": 0.92, "LDA": 1.0, "HSE06": 0.77}, "no_value": {"r²SCAN+rVV10": "It's unstable against some strain, so nothing that rests on its stiffness is given."}, "what_explains_them_in_r²SCAN+rVV10": {"volume_per_cation_site_A3": 33.44, "density_g_per_cm3": 5.716, "by_element": {"Sc": {"coordination": 6.4, "bond_A": 2.148, "bader_charge_e": 2.14, "mean_born_charge_e": 4.15, "shift_against_O_pm_per_MV_per_cm": 2.37}, "Zr": {"coordination": 6.4, "bond_A": 2.138, "bader_charge_e": 2.69, "mean_born_charge_e": 5.49, "shift_against_O_pm_per_MV_per_cm": 2.04}, "V": {"coordination": 4.0, "bond_A": 1.748, "bader_charge_e": 2.32, "mean_born_charge_e": 4.99, "shift_against_O_pm_per_MV_per_cm": 0.94}, "O": {"coordination": 2.9, "bond_A": 2.061, "bader_charge_e": -1.3, "mean_born_charge_e": -2.66}}, "largest_shear_stress_that_the_held_shape_leaves_GPa": 0.6, "anions'_mean_tetragonal_shift_along_a_b_c_A": [0.1, 0.3, 0.04], "effective_polar_frequency_per_cm": 233, "ions'_part_of_the_permittivity_33": {"linear": 49.1, "between fields of ±1 MV/cm": 48.8}}}, "monoclinic (P2₁/c)": {"mean_static_permittivity": {"r²SCAN+rVV10": 22.8, "r²SCAN": 22.9, "PBEsol": 24.0, "LDA": 23.5, "HSE06": 22.1}, "static_permittivity's_principal_values": {"r²SCAN+rVV10": [17.4, 24.1, 26.7], "r²SCAN": [17.4, 24.2, 27.2], "PBEsol": [18.4, 25.2, 28.4], "LDA": [18.3, 25.3, 26.8], "HSE06": [16.7, 22.9, 26.6]}, "mean_optical_permittivity": {"r²SCAN+rVV10": 5.13, "r²SCAN": 5.08, "PBEsol": 5.61, "LDA": 5.7, "HSE06": 4.65}, "Hill_bulk_and_shear_moduli_GPa": {"r²SCAN+rVV10": [187, 79]}, "gap_eV": {"r²SCAN+rVV10": 2.31, "r²SCAN": 2.35, "PBEsol": 2.0, "LDA": 1.71, "HSE06": 3.7}, "lattice_constants_A": {"r²SCAN+rVV10": [5.345, 5.105, 5.142], "r²SCAN": [5.365, 5.121, 5.152], "PBEsol": [5.321, 5.095, 5.147], "LDA": [5.246, 5.047, 5.121], "HSE06": [5.353, 5.116, 5.137]}, "what_explains_them_in_r²SCAN+rVV10": {"angles_deg": [90.0, 90.0, 98.5], "volume_per_cation_site_A3": 34.69, "density_g_per_cm3": 5.51, "by_element": {"Sc": {"coordination": 6.1, "bond_A": 2.127, "bader_charge_e": 2.12, "mean_born_charge_e": 3.97, "shift_against_O_pm_per_MV_per_cm": 0.68}, "Zr": {"coordination": 6.5, "bond_A": 2.128, "bader_charge_e": 2.68, "mean_born_charge_e": 5.37, "shift_against_O_pm_per_MV_per_cm": 0.67}, "V": {"coordination": 4.4, "bond_A": 1.817, "bader_charge_e": 2.36, "mean_born_charge_e": 5.61, "shift_against_O_pm_per_MV_per_cm": 0.82}, "O": {"coordination": 3.1, "bond_A": 2.08, "bader_charge_e": -1.3, "mean_born_charge_e": -2.63}}, "largest_shear_stress_that_the_held_shape_leaves_GPa": 2.6, "effective_polar_frequency_per_cm": 330, "ions'_part_of_the_permittivity_33": {"linear": 18.8, "between fields of ±1 MV/cm": 18.9}}}}, "changes": {"from": "ZrO2, stress-free", "the polar phase's mean static permittivity": {"r²SCAN+rVV10": 8.3, "r²SCAN": 6.6, "PBEsol": 6.4, "LDA": 8.3, "HSE06": 6.0, "methods_agree_on_the_sign": "yes"}, "the polar phase's e33, in C/m²": {"r²SCAN+rVV10": 0.77, "r²SCAN": 0.85, "PBEsol": 0.54, "LDA": -1.39, "HSE06": 0.84, "methods_agree_on_the_sign": "no"}, "the polar phase's d33 with its plane clamped, in pm/V": {"r²SCAN+rVV10": 1.88, "r²SCAN": 1.88, "PBEsol": 1.16, "LDA": -7.87, "HSE06": 1.78, "methods_agree_on_the_sign": "no"}, "the tetragonal phase's mean static permittivity": {"r²SCAN+rVV10": -7.5, "r²SCAN": -12.2, "PBEsol": 0.3, "LDA": -1.3, "HSE06": -11.7, "methods_agree_on_the_sign": "too close to tell"}, "the monoclinic phase's mean static permittivity": {"r²SCAN+rVV10": 3.0, "r²SCAN": 2.8, "PBEsol": 3.4, "LDA": 4.0, "HSE06": 2.9, "methods_agree_on_the_sign": "yes"}}, "r²SCAN+rVV10_structure_of_the_polar_phase": {"cell_A": [[10.58, 0.0, 0.0], [0.0, 10.047, 0.0], [0.0, 0.0, 10.138]], "fractional_positions": {"Sc": "0.9826 0.9888 0.9990; 0.5115 0.7578 0.7346; 0.4817 0.4958 0.4920", "Zr": "0.9833 0.9937 0.5009; 0.0116 0.7561 0.7457; 0.0113 0.7558 0.2506; 0.9766 0.4903 0.0000; 0.9921 0.4930 0.5066; 0.0134 0.2498 0.7473; 0.0163 0.2574 0.2535; 0.7642 0.9863 0.7559; 0.7698 0.9875 0.2452; 0.7330 0.7555 0.0044; 0.7278 0.7591 0.5003; 0.7623 0.4884 0.2544; 0.7293 0.2582 0.9984; 0.7398 0.2662 0.5115; 0.4834 0.9799 0.9944; 0.4855 0.9970 0.5047; 0.5122 0.7600 0.2501; 0.4755 0.4829 0.0117; 0.5068 0.2532 0.7482; 0.2635 0.9869 0.7524; 0.2524 0.0042 0.2368; 0.2335 0.7550 0.0045; 0.2352 0.7672 0.4910; 0.2640 0.4876 0.2552; 0.2257 0.2583 0.0021; 0.2401 0.2714 0.5142", "V": "0.7759 0.5014 0.7395; 0.5447 0.2393 0.2498; 0.2951 0.5160 0.7454", "O": "0.8615 0.8440 0.8727; 0.8835 0.8561 0.6247; 0.8631 0.8558 0.3751; 0.8791 0.8521 0.1253; 0.9375 0.5824 0.8109; 0.8188 0.5921 0.5859; 0.9293 0.5909 0.3283; 0.8129 0.5884 0.0767; 0.8278 0.3786 0.8656; 0.8931 0.3594 0.6256; 0.8631 0.3570 0.3780; 0.8822 0.3505 0.1228; 0.9269 0.0899 0.8269; 0.8195 0.0958 0.5782; 0.9275 0.0927 0.3266; 0.8147 0.0905 0.0730; 0.6147 0.8726 0.8713; 0.6323 0.8999 0.6220; 0.6127 0.9006 0.3717; 0.6323 0.8933 0.1216; 0.6914 0.6176 0.8197; 0.5701 0.6607 0.5674; 0.6797 0.6584 0.3226; 0.5652 0.6538 0.0740; 0.5768 0.3591 0.8976; 0.6584 0.3983 0.6543; 0.6099 0.3837 0.3790; 0.6321 0.3874 0.1341; 0.6743 0.1441 0.8331; 0.5736 0.1660 0.5727; 0.6833 0.1641 0.3187; 0.5662 0.1542 0.0977; 0.3617 0.8502 0.8738; 0.3838 0.8594 0.6190; 0.3607 0.8855 0.3698; 0.3829 0.8536 0.1223; 0.4337 0.5865 0.8180; 0.3160 0.5998 0.5914; 0.4213 0.6086 0.3309; 0.3145 0.5894 0.0765; 0.3297 0.3776 0.8715; 0.3938 0.3706 0.6332; 0.3533 0.3752 0.3899; 0.3848 0.3486 0.1353; 0.4307 0.0879 0.8269; 0.3283 0.1030 0.5825; 0.4416 0.1305 0.3193; 0.3220 0.0880 0.0650; 0.1148 0.8762 0.8717; 0.1356 0.8961 0.6216; 0.1096 0.8948 0.3729; 0.1345 0.8855 0.1256; 0.1888 0.6242 0.8183; 0.0694 0.6655 0.5671; 0.1789 0.6598 0.3231; 0.0633 0.6561 0.0677; 0.0769 0.3571 0.8979; 0.1464 0.4014 0.6447; 0.1115 0.3933 0.3836; 0.1308 0.3941 0.1321; 0.1802 0.1484 0.8258; 0.0722 0.1596 0.5716; 0.1862 0.1623 0.3320; 0.0774 0.1426 0.0928"}}, "notes_on_the_results": {"doubts": ["The polar phase's ions don't respond linearly to fields of ±1 MV/cm in r²SCAN+rVV10, so its linear values may hold only for much smaller ones.", "The methods disagree widely on the polar phase's e33, in C/m²: from -3.17 to -0.57.", "In HSE06 the tetragonal cell has distorted with the cell's own period, and only 77% of the Hf and Zr that could have eight bonds keep them. That can halve its permittivity. The other methods are in a less distorted form.", "In r²SCAN+rVV10 the tetragonal cell would deform if it were wholly free, so its permittivity is only that of a held cell. The other methods weren't tested for that."]}, "run_times": ["one phase's search with PET-MAD, and its r²SCAN+rVV10 relaxations in our DFT code, 6 runs (96 atoms): 157 to 397 s each on 8 vCPUs (AMD EPYC, Intel Xeon).", "r²SCAN+rVV10 relaxations and responses to fields and strains, for 3 phases, in our DFT code (96 atoms): 4,186 s on 16 vCPUs (Intel Xeon).", "the phases relaxed again in r²SCAN, in our DFT code, with steps from PET-MAD (96 atoms): 293 s on 8 vCPUs (Intel Xeon).", "r²SCAN relaxations and responses to fields and strains, for 3 phases, in our DFT code (96 atoms): 3,677 s on 16 vCPUs (Intel Xeon).", "the phases relaxed again in PBEsol, in our DFT code, with steps from PET-MAD (96 atoms): 379 s on 8 vCPUs (Intel Xeon).", "PBEsol relaxations and responses to fields and strains, for 3 phases, in our DFT code (96 atoms): 1,706 s on 16 vCPUs (Intel Xeon 6975P-C).", "the phases relaxed again in LDA, in our DFT code, with steps from PET-MAD (96 atoms): 126 s on 8 vCPUs (AMD EPYC).", "LDA relaxations and responses to fields and strains, for 3 phases, in our DFT code (96 atoms): 991 s on 16 vCPUs (AMD EPYC).", "HSE06 relaxations and responses to fields and strains, for 3 phases, in our DFT code (96 atoms): 17,214 s on 16 vCPUs (AMD EPYC)."]}